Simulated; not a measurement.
{"formula": "EuTaO4", "space_group": "C2/c", "property": "relaxed structure and formation energy", "method": {"name": "r²SCAN", "program": "dft", "known_error": "On oxides and halides in our tests, it missed measured formation enthalpies by 0.07 eV per atom and volumes by 1% on average. Its competing phases and elements may have used any of our builds. Put on one zero, their energies agreed within 0.13 meV per atom in nine of ten, but about one magnetic run in fifty ended in another state."}, "notes": ["A learned potential took the relaxation's first steps, and DFT finished it. No distortion of lower symmetry was looked for, except any that an order of spins or orbitals brings, so the crystal may be unstable against one.", "The values with spin–orbit coupling rest on a further run, with no atom moved and the spins started along c. All the others leave it out.", "The hull is built from a list of measured and predicted phases of these elements, in the same method. Most of those were relaxed by a learned potential and then loosely by DFT, which in a few left the potential's cell as it was.", "In our tests the cohesive energies of 22 transition metals missed by 0.4 eV per atom on average, and a compound carries its elements' errors in proportion.", "A label such as O1 counts that element's sites, in the structure's order.", "The formation energy is relative to distorted bcc Eu (antiferromagnetic in r²SCAN), bcc Ta and O₂ molecules.", "r²SCAN puts Eu's filled 4f levels too high, which narrows the gap of a compound of divalent Eu or closes it, and its volume can be 5% too small. It also binds trivalent Eu too weakly, by about 0.6 eV for each Eu atom beyond its usual error, in our test against measurement.", "Beside the open 4f shell of trivalent Ce, Eu or Yb, the gap in r²SCAN usually opens at the 4f levels, and was 4 to 8 times too narrow in our tests on five oxides.", "r²SCAN can choose the wrong magnetic order, or give one to a crystal that really has none."], "caution": "Some of these results are doubtful; see the notes after them.", "values": {"formation_energy_eV_per_atom": -3.252, "energy_above_hull_meV_per_atom": 0, "cohesive_energy_eV_per_atom": 6.84, "band_gap_eV": 0.58, "gap_is_direct": false, "least_direct_gap_eV": 0.66, "density_g_per_cm3": 8.64, "volume_Å3_per_atom": 12.72, "magnetic_order": "ferromagnetic", "kind_of_order_is_decided_in_this_method": false, "net_moment_μB_per_formula_unit": 6.0, "formation_energy_with_spin_orbit_eV_per_atom": -3.262, "band_gap_with_spin_orbit_eV": 0.55, "dimensions_of_bonding": 3, "is_polar": false, "nearest_neighbours_Å": {"Ta–O": 1.86, "Eu–O": 2.35}, "neighbours": {"Eu": "8 O at 2.35 to 2.48 Å", "Ta": "6 O (2 at 1.86, 2 at 1.94 and 2 at 2.34 Å) [2 more O at 3.14 Å]", "O1": "1 Ta at 1.86 Å and 2 Eu at 2.35 and 2.41 Å", "O2": "2 Ta at 1.94 and 2.34 Å and 2 Eu at 2.40 and 2.48 Å"}, "shortest_distances_of_other_pairs_Å": {"Ta–Ta": 3.39, "Eu–Ta": 3.56, "Eu–Eu": 3.78}, "lowest_mixture_of_other_formulas": [{"formula": "EuTa3O9", "space_group": "P2_1/m", "share_of_atoms": 0.542, "formation_energy_eV_per_atom": -3.174, "structure_is_by_analogy": true}, {"formula": "Eu3TaO7", "space_group": "Cmcm", "share_of_atoms": 0.458, "formation_energy_eV_per_atom": -3.252, "structure_is_by_analogy": true}], "energy_above_that_mixture_meV_per_atom": -42}, "structure": {"cell": {"a": 7.081, "b": 11.075, "c": 5.104, "beta": 130.32}, "sites": [["Eu", "4e", 0, 0.131, 0.25], ["Ta", "4e", 0, 0.6011, 0.25], ["O", "8f", 0.1551, 0.2904, 0.6639], ["O", "8f", 0.2373, 0.4695, 0.2049]], "relaxed_in": "r²SCAN", "before_relaxation": {"source": "a calculated one from the Materials Project", "space_group": "C2/c", "cell": {"a": 7.097, "b": 11.078, "c": 5.115, "beta": 130.23}, "sites": [["Eu", "4e", 0, 0.131, 0.25], ["Ta", "4e", 0, 0.6007, 0.25], ["O", "8f", 0.155, 0.29, 0.6645], ["O", "8f", 0.2365, 0.4699, 0.2056]]}}, "notes_on_the_results": {"notes": ["The lowest orders that were compared lie within 1 meV per magnetic atom of each other, so in this method the crystal would order only below about 10 K, if at all, unless other pairs of spins couple more strongly.", "Through its 8 O, Eu shares edges with 4 Eu and 4 Ta, and corners with 4 Ta. Through its 6 O, Ta shares edges with 4 Eu and 2 Ta, and corners with 4 Eu.", "Another structure of this formula, one from the Materials Project in space group P2/c, lies 3 meV per atom below the crystal, which counts as a tie, and has nearly the same volume.", "The relaxed crystal is itself among the listed phases, one from the Materials Project, and the Materials Project or the COD lists a sample in its space group.", "Its Eu has a moment of about 6 μB, which marks it as trivalent, or nearly so. The real trivalent ion has no moment in its ground state, since its orbital moment, which is left out here, cancels its spin. r²SCAN also puts its one empty majority-spin 4f level at or just above the Fermi level, which closes any real gap or makes it far too narrow.", "The magnetic order is undecided, since the lowest states are too close to rank with confidence.", "The gap depends on the order: in r²SCAN and on the same k-points, another state, with opposed spins and no net moment, has a gap that is 0.23 eV wider.", "The band gap is indirect, from Γ to the zone-boundary point k = (0, 1, 0). Both edges of the gap belong to the majority spin. The least direct gap within one spin lies at a point near k = (0, 0.37, 0). Here k is in the reciprocal axes of the conventional cell."]}, "run_times": {"relaxation_and_ground_state": ["r²SCAN single point, 8 runs (12 atoms, spin-polarised): from 13 s (96 k-points, light settings) to 22 s (75 k-points, light settings) on 4 vCPUs, summing to 2.0 min.", "r²SCAN single point, 11 runs (spin-polarised): from 9 s (24 atoms, 48 k-points, light settings) to 16 s (12 atoms, 288 k-points) on 16 vCPUs (AMD EPYC), summing to 2.3 min.", "r²SCAN relaxation (12 atoms, 128 k-points, spin-polarised, 6 steps): 11 s on 16 vCPUs (AMD EPYC).", "r²SCAN single point with band energies, 2 runs (12 atoms, 288 k-points, spin-polarised): 14 s (bands at 20 k-points) and 26 s (bands at 223 k-points) on 16 vCPUs (AMD EPYC).", "r²SCAN single point with band energies (12 atoms, 75 k-points, bands at 18 k-points, spin-polarised): 16 s on 4 vCPUs (AMD EPYC).", "r²SCAN+SOC single point with band energies (12 atoms, 75 k-points, bands at 18 k-points): 84 s on 16 vCPUs (AMD EPYC).", "Together these used 82 vCPU-minutes."]}}